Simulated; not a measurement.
{"formula": "Zr3NiSb7", "space_group": "Pnma", "property": "relaxed structure and formation energy", "method": {"name": "r²SCAN", "program": "dft", "known_error": "On compounds other than oxides and halides in our tests, it missed measured formation enthalpies by 0.06 eV per atom and volumes by 1.6% on average. Its competing phases and elements may have used any of our builds. Put on one zero, their energies agreed within 0.13 meV per atom in nine of ten, but about one magnetic run in fifty ended in another state."}, "notes": ["A learned potential took the relaxation's first steps, and DFT finished it. No distortion of lower symmetry was looked for, except any that an order of spins or orbitals brings, so the crystal may be unstable against one.", "The values with spin–orbit coupling rest on a further run, with no atom moved. All the others leave it out.", "The hull is built from a list of measured and predicted phases of these elements, in the same method. Most of those were relaxed by a learned potential and then loosely by DFT, which in a few left the potential's cell as it was.", "In our tests the cohesive energies of 22 transition metals missed by 0.4 eV per atom on average, and a compound carries its elements' errors in proportion.", "The states at the Fermi level are averaged over about 0.1 eV.", "A label such as Zr1 counts that element's sites, in the structure's order.", "The formation energy is relative to ω-Zr (lower in r²SCAN than its usual form), ferromagnetic fcc Ni and rhombohedral Sb.", "Our list of phases has no other structure of this formula, so none was compared."], "structure": {"cell": {"a": 17.617, "b": 3.953, "c": 14.439}, "sites": [["Zr", "4c", 0.1077, 0.25, 0.0896], ["Zr", "4c", 0.1294, 0.25, 0.5291], ["Zr", "4c", 0.1533, 0.25, 0.8089], ["Ni", "4c", 0.0619, 0.25, 0.3112], ["Sb", "4c", 0.209, 0.25, 0.3136], ["Sb", "4c", 0.2528, 0.25, 0.9779], ["Sb", "4c", 0.272, 0.25, 0.6449], ["Sb", "4c", 0.4098, 0.25, 0.175], ["Sb", "4c", 0.4294, 0.25, 0.439], ["Sb", "4c", 0.4626, 0.25, 0.9229], ["Sb", "4c", 0.4782, 0.25, 0.7028]], "relaxed_in": "r²SCAN", "before_relaxation": {"source": "a measured one from the Crystallography Open Database", "space_group": "Pnma", "cell": {"a": 17.517, "b": 3.927, "c": 14.397}, "sites": [["Zr", "4c", 0.1076, 0.25, 0.0901], ["Zr", "4c", 0.1296, 0.25, 0.5293], ["Zr", "4c", 0.1534, 0.25, 0.8092], ["Ni", "4c", 0.0632, 0.25, 0.3109], ["Sb", "4c", 0.21, 0.25, 0.3147], ["Sb", "4c", 0.2521, 0.25, 0.9785], ["Sb", "4c", 0.2717, 0.25, 0.6461], ["Sb", "4c", 0.4087, 0.25, 0.175], ["Sb", "4c", 0.4288, 0.25, 0.4394], ["Sb", "4c", 0.4625, 0.25, 0.9237], ["Sb", "4c", 0.4785, 0.25, 0.7023]]}}, "values": {"formation_energy_eV_per_atom": -0.559, "energy_above_hull_meV_per_atom": 14, "cohesive_energy_eV_per_atom": 4.15, "band_gap_eV": 0.0, "states_at_fermi_level_per_eV_per_atom": 0.27, "unenhanced_sommerfeld_coefficient_mJ_per_K2_per_mol_of_atoms": 0.64, "density_g_per_cm3": 7.82, "volume_Å3_per_atom": 22.86, "magnetic_order": "none", "formation_energy_with_spin_orbit_eV_per_atom": -0.559, "band_gap_with_spin_orbit_eV": 0.0, "states_at_fermi_level_with_spin_orbit_per_eV_per_atom": 0.27, "dimensions_of_bonding": 3, "is_polar": false, "nearest_neighbours_Å": {"Ni–Sb": 2.59, "Zr–Sb": 2.96}, "neighbours": {"Zr1": "8 Sb at 2.98 to 3.17 Å and 1 Ni at 3.30 Å", "Zr2": "9 Sb (8 at 2.96 to 3.02 and 1 at 3.41 Å) and 1 Ni at 3.36 Å", "Zr3": "9 Sb at 2.98 to 3.16 Å", "Ni": "6 Sb (3 at 2.59, 2 at 2.62 and 1 at 2.69 Å) and 2 Zr at 3.30 and 3.36 Å", "Sb1": "1 Ni at 2.59 Å, 3 Zr (2 at 3.13 and 1 at 3.41 Å) and 4 Sb (2 at 3.15 and 2 at 3.16 Å)", "Sb2": "4 Zr (2 at 2.96, 1 at 3.00 and 1 at 3.02 Å) and 4 Sb (2 at 3.15 and 2 at 3.16 Å)", "Sb3": "4 Zr (2 at 3.01, 1 at 3.02 and 1 at 3.16 Å) and 4 Sb at 3.15 Å", "Sb4": "1 Ni at 2.69 Å and 4 Zr (2 at 2.97 and 2 at 2.98 Å)", "Sb5": "5 Zr (2 at 3.01, 2 at 3.09 and 1 at 3.17 Å) and 2 Sb at 3.28 Å", "Sb6 and Sb7": "2 Ni at 2.59 to 2.62 Å (98 to 100° apart), 3 Zr at 2.98 to 3.09 Å and 5 Sb at 3.19 to 3.31 Å"}, "shortest_distances_of_other_pairs_Å": {"Zr–Zr": 3.95, "Ni–Ni": 3.95}, "lowest_mixture_of_other_formulas": [{"formula": "ZrSb2", "space_group": "Pnnm", "share_of_atoms": 0.614, "formation_energy_eV_per_atom": -0.637, "structure_is_from": "the Materials Project"}, {"formula": "Zr3Ni4Sb4", "space_group": "I-42m", "share_of_atoms": 0.25, "formation_energy_eV_per_atom": -0.731, "structure_is_from": "OQMD"}, {"formula": "Sb", "share_of_atoms": 0.136}], "energy_above_that_mixture_meV_per_atom": 14}, "measured": ["Measured at 295 K: a = 17.517 Å, b = 3.927 Å and c = 14.397 Å (Romaka et al., Acta Crystallographica E, 2008; COD 2219186). The relaxed volume is 1.5% larger. In the measured cell, the relaxed fractional coordinates put every atom within 0.03 Å of its measured place.", "Measured: volume 22.50 Å³/atom (295 K, diffraction)."], "notes_on_the_results": {"notes": ["The relaxed crystal is itself among the listed phases, one from the Materials Project, and the Materials Project or the COD lists a sample in its space group.", "No lower state came from starting with parallel spins."]}, "run_times": {"relaxation_and_ground_state": ["The learned potential PET-OMat, first guess at the structure, which DFT may not use (44 atoms): 10 s on 4 vCPUs (Intel Xeon).", "r²SCAN single point, 5 runs (44 atoms): from 10 s (40 k-points, light settings) to 49 s (108 k-points) on 16 vCPUs (AMD EPYC), summing to 2.6 min.", "r²SCAN relaxation (44 atoms, 60 k-points, 6 steps): 78 s on 16 vCPUs (AMD EPYC).", "r²SCAN single point with band energies (44 atoms, 60 k-points, bands at 82 k-points): 99 s on 16 vCPUs (AMD EPYC).", "r²SCAN single point with density of states (44 atoms, 24 k-points, 192-point k-mesh for the density of states): 50 s on 16 vCPUs (AMD EPYC).", "r²SCAN+SOC single point with density of states (44 atoms, 24 k-points, 192-point k-mesh for the density of states): 3.8 min on 16 vCPUs (AMD EPYC).", "Together these used 2.7 vCPU-hours."]}}